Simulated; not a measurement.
{"property": "binding of a point defect to a dislocation", "host": "BP", "host_structure": "zinc-blende", "dislocation": "30° Shockley partial", "burgers_vector": "1/6⟨112⟩, 1.85 Å long", "line": "⟨110⟩", "glide_plane": "{111}", "core": "B core", "form": "glide set, with its core atoms paired along the line", "defect": "Sn in place of B", "series": ["Substitutes for B, and its vacancy, at the 30° Shockley partial (B core) in BP, by defect", "Sn in place of B at the dislocations of BP, by dislocation"], "definition": "The defect's energy in the perfect crystal less that at its best place found at the core, each over the same cell without it, so that a positive value means attraction. The defect is defined by the atoms added and removed, and may take any shape. The main value has the Fermi level at the middle of each method's own gap, and on each side the charge that HSE06 makes stable there, among those found. The cores' own bands keep their filling.", "cell": "A periodic cell of 576 atoms, 12.8 Å long along the line, has two straight dislocations of opposite sign, joined by a ribbon of intrinsic stacking fault. Each lies 15 Å from the nearest other, and the cell was strained to cancel its mean stress, except along the line. The two cores are chemically unlike, and can carry opposite charges, which shifts each one's electrostatic potential. One dislocation takes the defect.", "method": "Plane-wave PAW DFT in our DFT code, at 0 K, with no vibrations or spin–orbit coupling. Every run has a cutoff of 330 eV (the middle of its fade, and below the program's default for many elements) and Gaussian smearing of 0.01 eV. r²SCAN relaxed the structures, at its own lattice. The values in HSE06 and a dielectric-dependent r²SCAN hybrid (11.4% exact exchange, which is 1/ε∞ in r²SCAN) are single points on those. Each supercell's energy follows our DFT code's search for lower electronic states, magnetic ones included. The reference is a perfect supercell of 576 atoms with the same length along the line. Forces are under 0.02 eV/Å, at the k-point (¼, ¼, ¼). Charged cells have Kumagai and Oba's correction, with r²SCAN's static permittivity (a mean of 8.8), and the two cells are aligned by the potential at the atoms farthest from the cores. A charge counts only where our own test finds its carriers bound to the defect, and not spread through the cell or along a core. A carrier that only a hybrid's own relaxation would trap is missed.", "search": "At the core the learned potential PET-MAD made 62 relaxations, from unlike sites and from random leaps. At each charge of the main search another learned potential relaxed 42 starts. DFT relaxed 9 structures: the lowest of those and some sites picked for their strain or bonding, and at other charges its own lowest. The perfect crystal was searched likewise, with 3 in DFT.", "known_errors": "This kind of calculation missed its small check against measurements. In Si, r²SCAN binds neutral O 44% and neutral B 90% more strongly than measured, and neutral Au 53% more weakly, though measurements average over sites. A weaker check of sites, mostly against images of nitride alloys, passed with 9 of 10: in eight cases in GaN, AlN and diamond (four from one experiment) r²SCAN puts the solute on the observed side of the core, as its size alone would, and in GaN it picks the dislocation that gathers more Al, but not the one that gathers more Mg. Binding energies in other hosts, and the charge levels, are unchecked. In 15 repeats, a cell with 1.8 times the atoms changed r²SCAN's binding by 0.025 eV (3%) on average, and by up to 0.08 eV (20%) for a charged dopant in GaAs. In 5, a longer line changed it by 0.016 eV (1%) on average. In 29 random cases, two searches from different seeds, one twice as wide and neither with exchanges of atoms, gave main values within 0.05 eV in 25. For a vacancy and an interstitial in SiC they differed by 0.6 and 0.7 eV (19 and 66%). In 6 cases the energy at some charge differed by over 0.1 eV, so the other charges and the levels are less sure. On 67 bindings in 14 semiconductors, r²SCAN in VASP differed by 0.024 eV (2%) on average, and at most by 0.18 eV (43%), for Cu in InP. That leaves out five in which VASP ended in another spin state, and those in which it gave no value. In 58 tests of r²SCAN, PBEsol and RPBE on small cells, these settings gave forces within 0.5% of those at 600 eV with the default cores.", "doubts": ["A charged defect's binding here includes the electrostatic potential of a charged line, which depends on the distance to the other core, and in a real crystal on its screening."], "charge": {"at_the_core": 1, "in_the_perfect_crystal": 1}, "binding_energy_eV": {"r²SCAN": 1.4, "HSE06": 1.4, "dielectric-dependent r²SCAN hybrid": 1.41}, "agreement": "All find attraction. They span 0.01 eV, or 1% of their mean size.", "by_charge": {"+1": {"r²SCAN at the core": "1 B + 3 P at 2.24–2.36 Å, 0.0 μB", "r²SCAN in the perfect crystal": "4 P at 2.33 Å, 0.0 μB", "binding_eV": {"r²SCAN": 1.4, "HSE06": 1.4}}, "0": {"r²SCAN at the core": "changes the other dislocation's bonds, probably by passing carriers to it", "r²SCAN in the perfect crystal": "leaves electrons in a band"}, "−1": {"r²SCAN at the core": "changes the other dislocation's bonds, probably by passing carriers to it", "r²SCAN in the perfect crystal": "leaves electrons in a band"}}, "charge_levels": {"about": "Transitions between the charges that count, in eV above the perfect crystal's valence edge, so with no shallow, hydrogen-like ones. HSE06 has only the charges that r²SCAN makes stable, or nearly so, in or near its gap, at the core or in the crystal. The core's are given only within the window in which the clean core stays neutral, as judged by the clean array's bands and by opening a bond to trap two carriers.", "r²SCAN": {"crystal's_gap": 1.42, "in_the_perfect_crystal": "none found", "window": [0.15, 1.15], "at_the_core": "none found", "binding_eV_with_the_Fermi_level_at_the_window's_ends": [1.4, 1.4]}, "HSE06": {"crystal's_gap": 1.96, "in_the_perfect_crystal": "none found", "window": [0.16, 1.69], "at_the_core": "none found", "binding_eV_with_the_Fermi_level_at_the_window's_ends": [1.4, 1.4]}}, "by_place": {"about": "r²SCAN's binding at each unlike place that it relaxed, with the charge +1 there and in the perfect crystal.", "columns": ["x from the core's middle (Å)", "y", "the clean site's volume (% over the crystal's)", "nearest atoms", "binding (eV)"], "rows": [[0.1, 0.5, -3.9, "1 B + 3 P at 2.24–2.36 Å", 1.4], [1.5, -2.1, 6.6, "4 P at 2.35–2.37 Å", 1.39], [-1.3, -2.1, 4.6, "4 P at 2.32–2.38 Å", 1.18], [-8.2, 8.3, 0.0, "4 P at 2.33 Å", 0.0, "between the dislocations"], [-0.8, 3.2, -6.2, "4 P at 2.30–2.33 Å", -0.47]]}, "structures_in_r²SCAN": {"about": "Of the main states. Atoms are given in Å from the guest, with z along the line, and at the core y normal to {111}. The crystal's nearest neighbours are 1.96 Å apart. A Löwdin charge depends on its basis, and suits only a comparison of the two places.", "clean_core": {"period_ang": 6.42, "in_6.42_ang_of_line": {"rings_of_3_4_5_or_7_atoms": {"5": 3}, "atoms_without_their_four_usual_neighbours": {"B bonded to 1 B and 3 P": 2}}, "shortest_and_longest_bonds_ang": {"B–P": [1.9, 2.07], "B–B": [1.89, 1.89]}, "least_and_greatest_bond_angle_deg": [88, 128]}, "at_the_core": {"ang_from_the_core's_middle": 0.5, "side": "the extra half-plane's (compressed)", "clean_site's_Voronoi_volume_percent_over_the_crystal's": -3.9, "clean_site's_neighbours": {"B": 1, "P": 3}, "electron's_potential_energy_at_the_clean_site_over_the_far_atoms'_eV": 0.74, "nearest_atoms": "1 B + 3 P at 2.24–2.36 Å", "ang_off_its_site": 0.09, "host_atoms_that_moved_over_0.3_bonds": 0, "Lowdin_charge_e": 0.63, "moment_added_to_the_cell_muB": 0.0, "charge_correction_eV": 0.1, "atoms": ["Sn 0.00 0.00 0.00", "B -0.04 0.08 -2.24", "P 2.09 -0.93 0.34", "P -0.03 2.24 0.72", "P -1.92 -0.86 1.07", "B -2.75 -0.10 -0.65", "P -1.76 -0.73 -2.25", "B -0.98 2.70 -0.89", "B 2.72 -0.11 -1.29", "B 1.48 -2.80 0.07", "P -0.04 1.98 -2.50", "B 1.84 2.64 0.57", "B 2.60 -0.08 2.06", "P 1.61 -0.74 -2.84", "P -0.52 -3.32 -0.23", "P -2.76 1.89 -0.73", "B -1.57 -2.77 1.30", "P 2.71 1.90 -1.08"]}, "in_the_perfect_crystal": {"nearest_atoms": "4 P at 2.33 Å", "ang_off_its_site": 0.01, "host_atoms_that_moved_over_0.3_bonds": 0, "Lowdin_charge_e": 0.53, "moment_added_to_the_cell_muB": 0.0, "charge_correction_eV": 0.1, "atoms": ["Sn 0.00 0.00 0.00", "P 1.11 -0.78 1.89", "P 1.11 -0.78 -1.89", "P -2.19 -0.78 0.00", "P 0.00 2.33 0.00", "B 0.00 0.00 3.28", "B 0.00 0.00 -3.28", "B -2.86 0.00 1.65", "B -2.86 0.00 -1.65", "B -0.95 2.70 1.65", "B -0.95 2.70 -1.65", "B 1.91 2.69 0.00", "B -1.90 -2.70 0.00", "B 2.87 0.00 1.65", "B 2.87 0.00 -1.65", "B 0.96 -2.70 1.65", "B 0.96 -2.70 -1.65"]}}, "run_times": ["r²SCAN relaxation of the host alone in the dipole's cell, with a search for lower electronic states, in our DFT code (576 atoms): 23 s on one H100.", "a search of a defect's sites and shapes, with the learned potential PET-MAD, 2 runs (576 atoms): 283 to 338 s each on 16 vCPUs (AMD EPYC 9755).", "r²SCAN relaxation of the defect in the dipole's cell, with a search for lower electronic states, in our DFT code, 9 runs (576 atoms): 19 to 54 s each on one H100.", "relaxations with a learned potential, and not DFT, 6 runs (576 atoms): 5 to 8 s each on one shared H100.", "HSE06 single point of the defect in the dipole's cell, with a search for lower electronic states, in our DFT code (576 atoms): 33 s on one H100.", "HSE06 single point of the host alone in the dipole's cell, with a search for lower electronic states, in our DFT code (576 atoms): 33 s on one H100.", "r²SCAN relaxation of carriers that the clean core traps, in the dipole's cell, with a search for lower electronic states, in our DFT code, 2 runs (576 atoms): 23 to 29 s each on one H100.", "dielectric-dependent r²SCAN hybrid single point of the defect in the dipole's cell, with a search for lower electronic states, in our DFT code (576 atoms): 41 s on one H100.", "dielectric-dependent r²SCAN hybrid single point of the host alone in the dipole's cell, with a search for lower electronic states, in our DFT code (576 atoms): 44 s on one H100.", "r²SCAN relaxation of the host alone in the perfect supercell, with a search for lower electronic states, in our DFT code (576 atoms): 20 s on one H100.", "r²SCAN relaxation of the defect in the perfect supercell, with a search for lower electronic states, in our DFT code, 3 runs (576 atoms): 19 to 35 s each on one H100.", "HSE06 single point of the defect in the perfect supercell, with a search for lower electronic states, in our DFT code (576 atoms): 32 s on one H100.", "HSE06 single point of the host alone in the perfect supercell, with a search for lower electronic states, in our DFT code (576 atoms): 32 s on one H100.", "dielectric-dependent r²SCAN hybrid single point of the defect in the perfect supercell, with a search for lower electronic states, in our DFT code (576 atoms): 40 s on one H100.", "dielectric-dependent r²SCAN hybrid single point of the host alone in the perfect supercell, with a search for lower electronic states, in our DFT code (576 atoms): 41 s on one H100."]}